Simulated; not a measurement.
{"formula": "Ba2BiNbO6", "space_group": "R-3", "property": "infrared spectrum", "method": {"name": "r²SCAN, from the harmonic vibrations at Γ and the Born charges", "program": "dft", "known_error": "In our tests of r²SCAN on 200 measured infrared and Raman lines of 41 crystals, half of the frequencies were within 1.6% and nine in ten within 7%, soft ones worst, but no intensity was compared with a measurement."}, "notes": ["By symmetry, the optical modes are 4Ag + 4Eg, seen in Raman spectra alone; and 5Au + 5Eu, seen in infrared spectra alone.", "Only a few kinds of bond are examined in naming a mode's motion, so it may also stretch others.", "The lines are at their harmonic, transverse frequencies. Stability away from Γ wasn't calculated. Intensities are areas, averaged over directions and for a mole of the formula as it's written. A relative one has the largest as 100, and is null where symmetry forbids the line. Brackets give the direction of the field that is absorbed. Only the main shares of the kinetic energy are given.", "The values leave out spin–orbit coupling.", "The remaining notes are on the crystal's structure and ground state.", "With spin–orbit coupling a gap in r²SCAN is usually too narrow, so it needn't be nearer the real one than the gap without."], "caution": "Some of these results are doubtful; see the notes after them.", "structure": {"cell": {"a": 6.095, "c": 14.709}, "sites": [["Ba", "6c", 0, 0, 0.2512], ["Bi", "3a", 0, 0, 0], ["Nb", "3b", 0, 0, 0.5], ["O", "18f", 0.0297, 0.4612, 0.2446]], "relaxed_in": "r²SCAN", "starting_structure": "a calculated one from the Materials Project"}, "values": {"infrared_active_lines": 10, "strongest_line_cm-1": 52, "its_intensity_km_per_mol": 6275, "total_intensity_km_per_mol": 18463, "highest_polar_longitudinal_frequency_cm-1": 646, "lines": [{"frequency_cm-1": 22, "symmetry": "Eg", "relative_intensity": null, "raman_active": true, "kinetic_energy": "O 87%", "motion": "turns NbO₆ groups"}, {"frequency_cm-1": 42, "symmetry": "Au (∥ c)", "relative_intensity": 47, "raman_active": false, "kinetic_energy": "O 77%, Ba 16%"}, {"frequency_cm-1": 52, "symmetry": "Eu (⊥ c)", "relative_intensity": 100, "raman_active": false, "kinetic_energy": "O 64%, Bi 35%", "motion": "stretches Bi–O"}, {"frequency_cm-1": 88, "symmetry": "Ag", "relative_intensity": null, "raman_active": true, "kinetic_energy": "Ba 99%"}, {"frequency_cm-1": 101, "symmetry": "Au (∥ c)", "relative_intensity": 5, "raman_active": false, "kinetic_energy": "Bi 52%, Ba 42%"}, {"frequency_cm-1": 108, "symmetry": "Eu (⊥ c)", "relative_intensity": 6, "raman_active": false, "kinetic_energy": "Ba 53%, Bi 22%, O 19%"}, {"frequency_cm-1": 115, "symmetry": "Eg", "relative_intensity": null, "raman_active": true, "kinetic_energy": "Ba 87%"}, {"frequency_cm-1": 175, "symmetry": "Eu (⊥ c)", "relative_intensity": 8, "raman_active": false, "kinetic_energy": "O 90%", "motion": "bends NbO₆ groups"}, {"frequency_cm-1": 184, "symmetry": "Ag", "relative_intensity": null, "raman_active": true, "kinetic_energy": "O 100%", "motion": "turns NbO₆ groups"}, {"frequency_cm-1": 215, "symmetry": "Au (∥ c)", "relative_intensity": 9, "raman_active": false, "kinetic_energy": "O 90%", "motion": "bends NbO₆ groups"}, {"frequency_cm-1": 274, "symmetry": "Au (∥ c)", "relative_intensity": 12, "raman_active": false, "kinetic_energy": "Nb 75%, O 16%"}, {"frequency_cm-1": 278, "symmetry": "Eu (⊥ c)", "relative_intensity": 47, "raman_active": false, "kinetic_energy": "Nb 75%"}, {"frequency_cm-1": 341, "symmetry": "Ag", "relative_intensity": null, "raman_active": true, "kinetic_energy": "O 99%", "motion": "bends NbO₆ groups"}, {"frequency_cm-1": 353, "symmetry": "Au (∥ c)", "relative_intensity": 23, "raman_active": false, "kinetic_energy": "O 99%"}, {"frequency_cm-1": 366, "symmetry": "Eg", "relative_intensity": null, "raman_active": true, "kinetic_energy": "O 100%", "motion": "bends NbO₆ groups"}, {"frequency_cm-1": 373, "symmetry": "Eu (⊥ c)", "relative_intensity": 37, "raman_active": false, "kinetic_energy": "O 99%"}, {"frequency_cm-1": 513, "symmetry": "Eg", "relative_intensity": null, "raman_active": true, "kinetic_energy": "O 100%", "motion": "stretches Nb–O antisymmetrically"}, {"frequency_cm-1": 752, "symmetry": "Ag", "relative_intensity": null, "raman_active": true, "kinetic_energy": "O 100%", "motion": "stretches Nb–O symmetrically"}]}, "ground_state": {"method": "r²SCAN", "program": "dft", "energy_above_hull_meV_per_atom": 22, "magnetic_order": "none"}, "notes_on_the_results": {"notes": ["The Born charges, as means over directions and each element's atoms, are 2.73 for Ba, 5.59 for Bi, 8.12 for Nb and −3.20 for O. A line's dipole needn't follow from the mean Born charges, since their principal values run from −6.03 to −1.68 for O.", "The polar mode at 42 cm⁻¹ is so soft that a small error in the forces would move it far.", "The lowest vibration at Γ, at 22 cm⁻¹, is too near zero to tell whether the crystal would distort.", "The remaining notes are on the crystal's structure and ground state.", "Without spin–orbit coupling, a wide gap in r²SCAN of an oxide of Bi is typically within about 10% of the measured edge of absorption."]}, "run_times": {"this_property": ["r²SCAN DFPT Γ-point phonons, permittivity and Born charges with their ground state (10 atoms, 98 k-points, further k-points of its own for the field's response): 36 s on 4 vCPUs (AMD EPYC 9R45).", "r²SCAN DFPT Γ-point phonons with their ground state (10 atoms, 7×7×7 k-mesh): 2.6 min on 4 vCPUs (Intel Xeon 6975P-C).", "Together these used 13 vCPU-minutes."]}}